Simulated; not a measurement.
{"material": "amorphous SiO₂/largely crystalline HfO₂ with an oxide layer of 50% La and 50% Ta", "family": "dipole layers between amorphous silica and largely crystalline hafnia", "design": {"dopant": "La", "codopant": "Ta", "share": 50}, "added_cations_1e14_per_cm2": {"La": 3.63, "Ta": 3.63}, "method": "Learned potentials made this structure. NEP89 quenched the two films, and PET-MAD relaxed them, and then, with every mass set to 25 u, melted the middle of the stack at 5000 K, held it at 3200 K for 4.5 ps, cooled it to 1400 K in 9 ps and then to 100 K, and relaxed it. r²SCAN at 500 eV (PAW, Γ point, dipole correction) then relaxed it for up to 12 steps, towards 0.12 eV/Å. Atoms tagged 0 stayed where the potentials put them, and those tagged 2 moved as one body. The undoped stacks' and crystalline oxides' values were calculated beforehand in the DFT code, with the same PAW files. A threshold shift is the vacuum step of a blank, which is the same stack with a layer of HfO₂, less this stack's.", "check_against_measurements": "This method missed its check: for six elements, differences between mean shifts were 0.32 V off, where 0.25 was allowed and predicting no change gives 0.44. That supports a large change's direction, and not its size. The other quantities are unchecked.", "limits": "There is no silicon channel, gate metal or fixed charge, and the layer was put at the interface by hand. The potentials have no explicit long-range electrostatics. PET-MAD's energies favour large dipoles more than r²SCAN's do, so it probably exaggerates differences between layers. The slab's free faces can set its gap. The melt's height is fixed by an assumed volume for each oxide, which the added thickness mostly repeats.", "note": "This is one small glass. Its step scatters from glass to glass by 0.6 to 1.2 V, depending on the layer, so only the mean of many is a prediction. A state's shares are as the DFT code divides it among the atoms, and another division would give other shares.", "zero_of_the_shifts": "The blank only adds HfO₂ to HfO₂, which should shift nothing, yet its vacuum step lies 0.26 ± 0.05 V from that of the stack with no layer, for an unknown cause. So the zero of these shifts is unsure by about that much, and those from the blank were mostly more negative than the measured ones.", "threshold_shift_of_all_cells_V": {"mean": -0.384, "standard_error": 0.066, "cells": 128, "mean_from_the_stack_with_no_layer": -0.119}, "r2SCAN": {"vacuum_step_hafnia_less_silica_eV": -1.55, "slab_gap_eV": 4.159, "highest_filled_state_shares": {"Si": 0.0, "O": 0.92, "Hf": 0.03, "La": 0.04, "Ta": 0.0}, "lowest_empty_state_shares": {"Si": 0.01, "O": 0.32, "Hf": 0.06, "La": 0.19, "Ta": 0.42}, "threshold_shift_V": -0.302, "largest_force_left_eV_per_angstrom": 0.075, "dopants": {"La": {"effective_coordination_number": 5.04, "oxygen_bond_angstrom": 2.416, "share_of_its_oxygens_on_Si": 0.26, "share_of_its_oxygens_on_Hf": 0.58}, "Ta": {"effective_coordination_number": 4.84, "oxygen_bond_angstrom": 1.936, "share_of_its_oxygens_on_Si": 0.33, "share_of_its_oxygens_on_Hf": 0.52}}, "Si_O_Si_bridges": 43, "oxygens_on_one_Si": 10, "O_O_bonds": 0}, "structure_from_the_learned_potentials": {"cell_angstrom": [10.5, 10.5, 30.0], "elements": "Si Si Si O O O O O Si O O O O O O O O O Si O Si O O O Si O O O O O Si O Si O O Si Si O Si Si Si O O O Si O O O Si O O Si O Si Si O O O O O O O O Si O O O Si Si O Si Si Hf O O Hf Hf O Hf O O O O O O Hf O Hf O Hf Hf O O Hf Hf O O O O Hf O O Hf O O O O Hf Hf Hf O Hf O O O O O Hf O O O O O Hf O Hf Hf O Hf O O O Hf O Hf O O O O O Hf O O O O O O O La La O Ta O La O O Ta La O Ta O O O Ta O O O O", "tags": "101000110010010110110100101010110101100011110110011011010001100101011000122122212221121222221212122211121121112211112121112121221111222221211121111111111111111111111111", "positions_angstrom": [[8.478, 9.358, 12.739], [5.356, 6.507, 6.041], [5.527, 1.636, 9.381], [4.18, 5.397, 5.88], [1.628, 4.806, 5.808], [1.114, 8.47, 7.975], [5.011, 2.63, 10.564], [7.234, 6.122, 13.988], [8.049, 5.33, 6.253], [6.78, 2.412, 8.706], [1.467, 3.372, 18.957], [6.089, 2.103, 6.189], [2.906, 4.525, 8.104], [5.254, 4.605, 12.567], [0.042, 10.028, 6.176], [9.99, 4.572, 11.619], [4.199, 6.212, 14.79], [6.75, 5.894, 5.448], [3.235, 5.51, 9.369], [7.188, 9.127, 11.748], [1.043, 8.726, 6.383], [5.52, 8.144, 9.936], [2.514, 9.02, 5.824], [9.442, 9.755, 8.509], [0.261, 2.004, 9.637], [4.476, 9.098, 7.727], [4.51, 9.674, 11.82], [7.927, 3.803, 6.761], [3.716, 0.966, 13.619], [8.487, 1.21, 6.958], [8.765, 3.858, 10.694], [1.879, 10.048, 12.641], [0.017, 8.71, 9.133], [1.738, 3.826, 12.58], [3.513, 2.834, 6.167], [5.053, 1.843, 14.138], [0.718, 10.161, 11.507], [0.571, 7.324, 5.722], [4.574, 1.642, 6.54], [4.758, 7.742, 8.561], [5.558, 4.095, 11.063], [0.979, 1.02, 10.694], [6.024, 0.242, 10.007], [9.576, 2.347, 13.704], [0.358, 5.767, 6.161], [9.253, 2.366, 10.214], [9.698, 10.161, 11.999], [5.62, 6.753, 7.624], [9.351, 6.058, 8.687], [2.06, 5.514, 10.526], [8.806, 4.791, 9.424], [4.083, 9.208, 6.146], [4.697, 5.111, 10.065], [1.131, 4.325, 11.184], [9.804, 0.37, 7.38], [9.66, 7.378, 9.535], [4.896, 7.964, 5.422], [0.142, 5.61, 7.782], [4.504, 1.344, 8.145], [0.9, 8.979, 10.443], [1.519, 7.285, 14.763], [0.369, 1.413, 8.085], [4.37, 0.25, 5.722], [3.171, 7.46, 14.961], [9.456, 5.36, 5.426], [1.086, 3.362, 9.868], [3.315, 7.041, 8.727], [3.471, 9.938, 13.011], [5.84, 9.415, 10.901], [8.207, 6.273, 7.573], [3.06, 4.377, 6.481], [7.349, 2.369, 7.17], [8.018, 5.133, 20.422], [9.867, 5.012, 24.522], [6.37, 7.819, 24.577], [7.946, 9.649, 20.399], [1.12, 8.97, 24.146], [9.869, 10.262, 24.523], [8.118, 3.72, 24.151], [8.144, 8.143, 18.912], [1.119, 7.501, 22.756], [1.117, 4.976, 22.564], [2.867, 5.013, 24.518], [6.105, 5.23, 16.401], [6.334, 6.118, 20.935], [2.869, 1.137, 23.048], [8.382, 1.546, 16.134], [8.121, 8.97, 24.151], [6.366, 2.57, 24.578], [6.368, 1.134, 23.053], [1.118, 3.721, 24.146], [8.116, 2.249, 22.764], [6.804, 0.885, 20.853], [2.869, 6.387, 23.048], [8.373, 2.124, 20.107], [4.627, 10.226, 22.565], [0.48, 5.564, 18.577], [2.87, 7.823, 24.573], [4.624, 4.977, 22.566], [4.619, 3.72, 24.148], [9.791, 0.928, 20.998], [2.712, 8.775, 20.555], [9.902, 7.331, 18.959], [8.119, 7.5, 22.762], [4.037, 3.254, 19.492], [6.081, 8.805, 20.281], [8.118, 4.973, 22.568], [0.909, 4.726, 20.437], [7.657, 3.894, 16.971], [2.795, 1.737, 18.986], [4.621, 7.501, 22.76], [9.866, 1.134, 23.05], [10.017, 7.29, 16.675], [9.23, 2.862, 18.209], [1.001, 8.476, 18.449], [6.894, 3.558, 20.307], [8.118, 10.224, 22.568], [5.47, 0.834, 17.284], [6.368, 5.011, 24.525], [9.912, 6.225, 20.79], [2.775, 0.904, 20.915], [2.779, 5.571, 20.861], [1.117, 10.226, 22.564], [9.857, 0.916, 17.385], [9.872, 7.822, 24.574], [4.377, 9.754, 20.58], [4.622, 8.97, 24.148], [1.116, 2.249, 22.757], [1.062, 9.929, 20.44], [8.026, 5.455, 18.422], [9.122, 8.002, 13.303], [9.501, 4.582, 16.154], [6.37, 6.384, 23.052], [4.619, 2.251, 22.758], [9.868, 6.385, 23.049], [6.369, 10.26, 24.527], [2.87, 10.263, 24.516], [8.476, 0.406, 18.835], [2.867, 2.573, 24.572], [0.364, 10.017, 16.172], [4.649, 4.874, 20.422], [7.193, 3.596, 14.892], [9.869, 2.572, 24.575], [6.304, 2.638, 17.674], [3.029, 7.983, 16.519], [6.104, 9.506, 17.271], [3.657, 8.732, 14.06], [1.81, 4.449, 16.125], [4.074, 4.214, 17.122], [9.624, 6.146, 14.233], [8.027, 10.376, 13.905], [7.965, 1.744, 14.287], [0.623, 2.24, 16.51], [1.708, 2.561, 14.383], [3.565, 1.862, 17.103], [9.624, 3.697, 20.672], [1.049, 8.34, 16.544], [6.169, 7.437, 17.986], [1.007, 0.64, 18.793], [0.414, 4.015, 17.293], [4.606, 5.828, 18.719], [5.708, 0.987, 15.324], [4.298, 0.286, 18.914], [5.845, 5.047, 14.354], [7.221, 3.986, 11.162], [9.914, 8.806, 20.512], [6.307, 1.934, 13.116], [4.401, 3.251, 14.68]]}, "structure_after_r2SCAN": {"cell_angstrom": [10.5, 10.5, 30.0], "elements": "Si Si Si O O O O O Si O O O O O O O O O Si O Si O O O Si O O O O O Si O Si O O Si Si O Si Si Si O O O Si O O O Si O O Si O Si Si O O O O O O O O Si O O O Si Si O Si Si Hf O O Hf Hf O Hf O O O O O O Hf O Hf O Hf Hf O O Hf Hf O O O O Hf O O Hf O O O O Hf Hf Hf O Hf O O O O O Hf O O O O O Hf O Hf Hf O Hf O O O Hf O Hf O O O O O Hf O O O O O O O La La O Ta O La O O Ta La O Ta O O O Ta O O O O", "tags": "101000110010010110110100101010110101100011110110011011010001100101011000122122212221121222221212122211121121112211112121112121221111222221211121111111111111111111111111", "positions_angstrom": [[8.346, 9.189, 12.721], [5.356, 6.507, 6.041], [5.519, 1.628, 9.382], [4.18, 5.397, 5.88], [1.628, 4.806, 5.808], [1.114, 8.47, 7.975], [4.968, 2.636, 10.527], [7.008, 6.018, 14.14], [8.049, 5.33, 6.253], [6.78, 2.412, 8.706], [1.108, 2.874, 18.867], [6.089, 2.103, 6.189], [2.906, 4.525, 8.104], [5.159, 4.522, 12.55], [0.042, 10.028, 6.176], [9.963, 4.523, 11.608], [4.016, 6.096, 14.824], [6.75, 5.894, 5.448], [3.224, 5.51, 9.371], [7.01, 9.043, 11.799], [1.043, 8.726, 6.383], [5.489, 8.124, 9.936], [2.514, 9.02, 5.824], [9.442, 9.755, 8.509], [0.216, 1.985, 9.638], [4.476, 9.098, 7.727], [4.314, 9.555, 11.778], [7.927, 3.803, 6.761], [3.525, 0.831, 13.536], [8.487, 1.21, 6.958], [8.728, 3.846, 10.674], [1.663, 9.978, 12.697], [0.017, 8.71, 9.133], [1.672, 3.705, 12.572], [3.513, 2.834, 6.167], [4.881, 1.664, 14.044], [0.566, 10.096, 11.506], [0.571, 7.324, 5.722], [4.574, 1.642, 6.54], [4.758, 7.742, 8.561], [5.52, 4.084, 11.042], [0.826, 0.992, 10.756], [5.936, 0.233, 10.065], [9.417, 2.18, 13.576], [0.358, 5.767, 6.161], [9.198, 2.367, 10.155], [9.528, 9.99, 11.908], [5.62, 6.753, 7.624], [9.351, 6.058, 8.687], [2.052, 5.469, 10.539], [8.782, 4.81, 9.431], [4.083, 9.208, 6.146], [4.692, 5.127, 10.054], [1.116, 4.274, 11.187], [9.804, 0.37, 7.38], [9.663, 7.378, 9.532], [4.896, 7.964, 5.422], [0.142, 5.61, 7.782], [4.504, 1.344, 8.145], [0.914, 8.97, 10.43], [1.312, 7.024, 14.713], [0.369, 1.413, 8.085], [4.37, 0.25, 5.722], [2.936, 7.314, 14.944], [9.456, 5.36, 5.426], [1.077, 3.315, 9.869], [3.315, 7.041, 8.727], [3.276, 9.794, 12.979], [5.706, 9.387, 10.925], [8.207, 6.273, 7.573], [3.06, 4.377, 6.481], [7.349, 2.369, 7.17], [7.626, 4.603, 20.336], [9.442, 4.389, 24.41], [5.945, 7.196, 24.466], [7.572, 9.149, 20.222], [0.696, 8.347, 24.035], [9.444, 9.639, 24.411], [7.693, 3.097, 24.039], [7.77, 7.776, 18.644], [0.694, 6.877, 22.644], [0.692, 4.353, 22.452], [2.443, 4.39, 24.406], [5.83, 4.861, 16.406], [5.929, 5.556, 20.839], [2.444, 0.514, 22.936], [8.111, 1.403, 16.015], [7.696, 8.346, 24.039], [5.941, 1.947, 24.466], [5.943, 0.51, 22.941], [0.693, 3.097, 24.034], [7.691, 1.626, 22.653], [6.394, 0.339, 20.747], [2.445, 5.764, 22.936], [7.982, 1.613, 20.01], [4.202, 9.603, 22.453], [0.163, 5.094, 18.481], [2.445, 7.2, 24.461], [4.199, 4.354, 22.454], [4.194, 3.097, 24.036], [9.344, 0.308, 20.875], [2.345, 8.262, 20.393], [9.445, 6.788, 18.801], [7.694, 6.876, 22.65], [3.66, 2.756, 19.383], [5.689, 8.286, 20.102], [7.693, 4.35, 22.456], [0.495, 4.199, 20.324], [7.392, 3.483, 16.882], [2.427, 1.228, 18.863], [4.196, 6.878, 22.648], [9.442, 0.511, 22.939], [9.738, 6.849, 16.506], [8.923, 2.45, 18.135], [0.578, 7.995, 18.396], [6.529, 3.03, 20.087], [7.693, 9.601, 22.456], [5.102, 0.42, 17.126], [5.943, 4.387, 24.413], [9.487, 5.678, 20.676], [2.364, 0.358, 20.782], [2.356, 5.053, 20.778], [0.692, 9.603, 22.452], [9.505, 0.541, 17.28], [9.447, 7.199, 24.462], [3.998, 9.257, 20.435], [4.197, 8.347, 24.037], [0.692, 1.626, 22.645], [0.65, 9.368, 20.29], [7.801, 5.086, 18.368], [8.969, 7.807, 13.217], [9.229, 4.19, 16.078], [5.945, 5.761, 22.94], [4.194, 1.628, 22.647], [9.443, 5.762, 22.938], [5.944, 9.637, 24.415], [2.445, 9.64, 24.405], [8.054, -0.009, 18.664], [2.442, 1.95, 24.46], [-0.064, 9.608, 16.096], [4.216, 4.4, 20.3], [6.986, 3.403, 14.777], [9.444, 1.949, 24.464], [5.944, 2.246, 17.491], [2.732, 7.861, 16.486], [5.693, 9.088, 17.002], [3.419, 8.58, 14.021], [1.545, 4.032, 16.028], [3.809, 3.723, 17.025], [9.388, 5.915, 14.2], [7.951, 10.211, 13.904], [7.787, 1.589, 14.158], [0.327, 1.81, 16.387], [1.421, 2.244, 14.242], [3.202, 1.375, 16.955], [9.236, 3.142, 20.608], [0.719, 7.996, 16.5], [5.748, 7.047, 17.809], [0.61, 0.159, 18.679], [0.138, 3.58, 17.179], [4.205, 5.378, 18.619], [5.49, 0.737, 15.195], [3.975, -0.156, 18.798], [5.618, 4.905, 14.376], [7.187, 3.973, 11.162], [9.485, 8.236, 20.381], [6.129, 1.729, 13.002], [4.254, 3.068, 14.604]]}, "run_times": ["melt and quench of 2 cells with the learned potential PET-MAD, 64 runs (168 atoms): 2,310 to 6,753 s each on 4 vCPUs (AMD EPYC, Intel Xeon).", "r²SCAN relaxation, 128 runs (168 atoms): 128 to 709 s each on 16 vCPUs (AMD EPYC, Intel Xeon).", "HSE06 single point, 4 runs (168 atoms): 451 to 754 s each on 16 vCPUs (AMD EPYC)."]}